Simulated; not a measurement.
{"formula": "LaPdBr", "space_group": "P-3m1", "property": "orbital make-up of the electronic states", "method": {"name": "r²SCAN+rVV10, with Löwdin's projections of the states", "program": "our DFT code", "known_error": "In our tests on 61 crystals, our DFT code and VASP agreed within 0.05 eV on a centre and 1 point on a share nine times in ten, but another choice of orbitals often changes a share by 10 to 60% of itself, and typically moves a centre by 0.1 eV, or by 0.3 for an early metal's d and 0.7 for a metal's p."}, "notes": ["Our DFT code projects the states on free atoms' orbitals, made orthogonal by Löwdin's method, and our own script averages over energy, so counts and shares are approximate.", "A shell's centre is the mean energy of the middle 80% of its filled states, over all its element's atoms, and its marks are the means around their 10% and 90% points. Its count includes its share of the bonds, so a formally empty shell has one too.", "Energies are from the valence-band top, and states are counted down to −12 eV, or −17 for La 5d and Br 4p. A shell may have gaps between its marks, so its centre is a mean and needn't be a level. Weight in a distant band can pull a mark far out, and the centre too.", "The shares of the highest filled and the lowest empty state are means over any states that are degenerate with them. Those within 0.3 eV can differ, since a flatter band nearby can outweigh that state.", "The rest of the states lies in shells that aren't named, such as most elements' outer s, or in no orbital, as between the atoms. Most metals' empty p shells aren't projected on, so their neighbours' counts and shares take in part of that weight.", "The d shell of La is wide enough to take in part of the neighbours' states, so its weight in the filled states can be too high.", "The f shell of La is empty in the free atom, so its count is mixed in from other states, and its weight in the filled states depends much on the projection.", "r²SCAN puts the empty f levels of La too low, so their share of the lowest empty states can be too high.", "These states are calculated without spin–orbit coupling, which would split Br 4p."], "caution": "The crystal's structure or ground state is in some doubt; see the notes after the results.", "structure": {"cell": {"a": 4.351, "c": 10.701}, "sites": [["La", "2c", 0, 0, 0.1861], ["Pd", "2d", "1/3", "2/3", 0.0405], ["Br", "2d", "1/3", "2/3", 0.6403]], "relaxed_in": "r²SCAN+rVV10", "starting_structure": "a calculated one from the Alexandria database"}, "values": {"filled_shells": {"La 5d": {"electrons_per_atom": 1.8, "centre_eV": -2.83, "lower_mark_eV": -5.7, "upper_mark_eV": -0.2}, "La 4f": {"electrons_per_atom": 0.2, "centre_eV": -2.43, "lower_mark_eV": -4.0, "upper_mark_eV": -0.2}, "Pd 4d": {"electrons_per_atom": 9.3, "centre_eV": -2.93, "lower_mark_eV": -4.1, "upper_mark_eV": -1.4}, "Br 4p": {"electrons_per_atom": 5.3, "centre_eV": -4.2, "lower_mark_eV": -4.9, "upper_mark_eV": -3.3}}, "shares_within_0.3_eV_of_the_valence_band_top_percent": {"La 5d": 48, "Pd 4d": 9, "Br 4p": 7, "La 4f": 4, "the rest": 32}, "shares_within_0.3_eV_of_the_conduction_band_bottom_percent": {"La 5d": 63, "Pd 4d": 9, "La 4f": 9, "Br 4p": 3, "the rest": 17}, "shares_of_the_highest_filled_state_percent": {"La 5d": 52, "Br 4p": 7, "Pd 4d": 5, "La 4f": 5, "the rest": 31}, "shares_of_the_lowest_empty_state_percent": {"La 5d": 72, "Pd 4d": 15, "Br 4p": 6, "La 4f": 1, "the rest": 6}}, "ground_state": {"method": "r²SCAN+rVV10", "program": "our DFT code", "energy_above_hull_meV_per_atom": 55, "magnetic_order": "none"}, "notes_on_the_results": {"notes": ["The remaining notes are on the crystal's structure and ground state.", "In our tests on compounds of Rh, Ir, Pd, Pt or Au with oxygen or a halogen, so narrow a gap in r²SCAN+rVV10 was typically 45 to 65% narrower than HSE06's, which may itself be too wide."]}, "run_times": {"this_property": ["Our DFT code, r²SCAN+rVV10 single point with density of states (6 atoms, 192 k-points, 1,350-point k-mesh for the density of states): 8 s on 16 vCPUs (Intel Xeon)."]}}